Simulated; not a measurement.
{"formula": "Bi2CdS4", "space_group": "C2/m", "property": "relaxed structure and ground state", "method": {"name": "rev-vdW-DF2", "program": "VASP 6.6.1", "in_general": "The crystal is relaxed with density functional theory in VASP, a plane-wave PAW code, using rev-vdW-DF2, a nonlocal van der Waals functional, with spin. DFT starts from a learned potential's guess (PET-MAD or PET-OMat) where that lies near the starting structure, and from the starting structure too where the guess goes far. A few collinear magnetic orders are tried wherever a moment survives, and the relaxation keeps the starting symmetry unless such an order lowers it. All this is at 0 K, for perfectly ordered crystals, without zero-point energy, spin–orbit coupling or a Hubbard U. VASP gives the energies, forces and stresses, and our own optimiser moves the atoms and the cell, with the stress corrected for the finite cutoff.", "caveats": ["Spin–orbit coupling, which is left out, may narrow or close this gap. In our tests on 266 insulators with bismuth, pooled over methods from PBE and r²SCAN to hybrids and G₀W₀, it took 0.45 eV off the gap in the median, and up to 1.7."]}, "values": {"volume_Å3_per_atom": 24.59, "density_g_per_cm3": 6.35, "formation_energy_eV_per_atom": -0.485, "band_gap_eV": 1.25, "least_direct_gap_eV": 1.39, "magnetic_order": "none"}, "structure": {"cell": {"a": 13.143, "b": 4.003, "c": 14.62, "beta": 116.5}, "sites": [["Bi", "4i", 0.2154, 0, 0.368], ["Bi", "4i", 0.3474, 0, 0.1425], ["Cd", "2a", 0, 0, 0], ["Cd", "2c", 0, 0, 0.5], ["S", "4i", 0.005, 0, 0.1763], ["S", "4i", 0.1733, 0, 0.6822], ["S", "4i", 0.3335, 0, 0.9553], ["S", "4i", 0.3931, 0, 0.5594]], "relaxed_in": "rev-vdW-DF2", "starting_structure": "a calculated one from the Open Quantum Materials Database", "before_relaxation": {"space_group": "C2/m", "cell": {"a": 13.383, "b": 4.022, "c": 14.665, "beta": 116.51}, "sites": [["Bi", "4i", 0.2178, 0, 0.3686], ["Bi", "4i", 0.3482, 0, 0.1395], ["Cd", "2a", 0, 0, 0], ["Cd", "2c", 0, 0, 0.5], ["S", "4i", 0.0026, 0, 0.1753], ["S", "4i", 0.1722, 0, 0.6798], ["S", "4i", 0.332, 0, 0.9537], ["S", "4i", 0.389, 0, 0.5576]]}}, "notes_on_the_results": {"notes": ["Relaxed Bi₂CdS₄: space group C2/m, 14 atoms in the primitive cell, 24.59 Å³ per atom, 6.35 g/cm³", "Neighbours: Bi1 has 6 S at 2.73 to 2.93 Å [BiS₆ octahedron, angles 87 to 98°]. Bi2 has 7 S (5 at 2.66 to 2.94 and 2 at 3.36 Å). Cd1 and Cd2 have 6 S at 2.55 to 2.82 Å [CdS₆ octahedron, uneven bonds, angles 84 to 96°]. S1 has 1 Cd at 2.55 Å and 3 Bi (2 at 2.76 and 1 at 2.93 Å). S2 has 1 Cd at 2.62 Å and 4 Bi (2 at 2.76 and 2 at 3.36 Å). S3 and S4 have 3 Bi at 2.66 to 2.94 Å and 2 Cd at 2.80 to 2.82 Å. The shortest Bi–Cd distance is 3.91 Å.", "Formation energy: −0.485 eV per atom, from rhombohedral Bi (space group R-3m), hcp Cd (space group P6_3/mmc) and orthorhombic S₈ (space group Fddd).", "Magnetism: no moments survive from a start with parallel spins.", "Band gap (rev-vdW-DF2): 1.25 eV, indirect, from a point near k = (0, 0.32, 0) to a point near k = (0.67, 0, 0.04). The least direct gap is 1.39 eV, at a point near k = (0.69, 0, −0.03). Spin–orbit coupling, which is left out, may narrow or close this gap. In our tests on 266 insulators with bismuth, pooled over methods from PBE and r²SCAN to hybrids and G₀W₀, it took 0.45 eV off the gap in the median, and up to 1.7. Here k is in the reciprocal axes of the conventional cell."]}, "run_times": {"this_calculation": ["The learned potential PET-MAD, first guess at the structure, which DFT may not use (14 atoms): 14 s on 4 vCPUs (AMD EPYC).", "VASP, rev-vdW-DF2 single point, 2 runs (14 atoms): 65 s (25 k-points, spin-polarised, light settings) and 2.9 min (80 k-points) on 16 vCPUs (AMD EPYC).", "The learned potential PET-OMat, finite-difference Hessian to precondition DFT's relaxation (14 atoms): 9 s on 4 vCPUs (AMD EPYC).", "VASP, rev-vdW-DF2 relaxation (14 atoms, 25 k-points, 5 steps): 5.6 min on 16 vCPUs (AMD EPYC).", "VASP, rev-vdW-DF2 single point with band energies (14 atoms, 36 k-points, bands at 143 k-points): 6.2 min on 16 vCPUs (AMD EPYC).", "Together these used 4.2 vCPU-hours."]}}